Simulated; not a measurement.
{"formula": "CsRbCeF6", "space_group": "P-31c", "property": "electric field gradients and quadrupole couplings", "method": {"name": "r²SCAN", "program": "dft", "known_error": "In our tests on 74 crystals, 83 quadrupole couplings of various elements lay typically 10% from the measured ones, and within 25% four times in five, though small ones can be far off."}, "notes": ["The gradients are for atoms at rest. Vzz is the tensor's principal value of largest size. A coupling is the size of eQVzz/h, for the isotope's tabulated quadrupole moment Q (Stone, IAEA, INDC(NDS)-0833, 2021).", "Spin–orbit coupling is left out, which can move the gradients at and beside Ce. In our tests it moved some heavy elements' by next to nothing, and Bi's in Bi₂Se₃ by over half.", "The remaining notes are on the crystal's structure and ground state.", "The gap of a halide in r²SCAN is typically 25 to 35% too narrow, by our tests."], "structure": {"cell": {"a": 6.956, "c": 10.594}, "sites": [["Cs", "2b", 0, 0, 0], ["Rb", "2c", "1/3", "2/3", 0.25], ["Ce", "2d", "2/3", "1/3", 0.25], ["F", "12i", 0.0674, 0.4065, 0.6404]], "relaxed_in": "r²SCAN", "starting_structure": "a calculated one from the Alexandria database"}, "values": {"sites": {"Cs": {"Vzz_1e21_V_per_m2": 6.27, "asymmetry": 0.0, "isotope": "133Cs", "quadrupole_coupling_size_MHz": 0.52, "highest_NQR_line_MHz": 0.111}, "Rb": {"Vzz_1e21_V_per_m2": 4.05, "asymmetry": 0.0, "Vzz_axis": "along c", "isotope": "87Rb", "quadrupole_coupling_size_MHz": 13.1, "highest_NQR_line_MHz": 6.54}, "Ce": {"Vzz_1e21_V_per_m2": 11.9, "asymmetry": 0.0}, "F": {"Vzz_1e21_V_per_m2": 2.23, "asymmetry": 0.11}}}, "ground_state": {"method": "r²SCAN", "program": "dft", "energy_above_hull_meV_per_atom": 58, "magnetic_order": "none"}, "run_times": {"this_property": ["r²SCAN single point with electric field gradients (18 atoms, 81 k-points): 56 s on 4 vCPUs (Intel Xeon)."]}}